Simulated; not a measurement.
{"formula": "EuNi(OH)2Cl2", "space_group": "P3m1", "property": "magnetic ground state among collinear orders", "method": {"name": "r²SCAN+U+rVV10 (U = 2.4 eV on Ni)", "program": "dft", "known_error": "On oxides and halides with a U in our tests, it told rightly whether a magnet has a net moment or is an antiferromagnet in 158 of 184, missed measured ordered moments by 0.3 μB on average, and gave an order to 10 of 11 that really have none. Its competing phases and elements may have used any of our builds. Put on one zero, their energies agreed within 0.13 meV per atom in nine of ten, but about one magnetic run in fifty ended in another state."}, "notes": ["The moments are spins alone, and a site's is that within a sphere whose radius is about 0.4 of its atom's shortest bond.", "A label such as O2 counts that element's sites, in the structure's order.", "The polarisation is averaged over about 0.1 eV.", "r²SCAN can make the volume of a compound of divalent Eu 5% too small."], "caution": "Some of these results are doubtful; see the notes after them.", "structure": {"cell": {"a": 3.635, "c": 10.276}, "sites": [["Eu", "1a", 0, 0, 0], ["Ni", "1b", "1/3", "2/3", 0.4825], ["O", "1c", "2/3", "1/3", 0.1011], ["O", "1c", "2/3", "1/3", 0.553], ["H", "1c", "2/3", "1/3", 0.1954], ["H", "1c", "2/3", "1/3", 0.6472], ["Cl", "1a", 0, 0, 0.3449], ["Cl", "1b", "1/3", "2/3", 0.8126]], "relaxed_in": "r²SCAN+U+rVV10 (U = 2.4 eV on Ni)", "starting_structure": "a calculated one from the Open Quantum Materials Database"}, "values": {"magnetic_order": "ferrimagnetic", "kind_of_order_is_decided_in_this_method": false, "net_moment_μB_per_formula_unit": 5.0, "magnetisation_T": 0.5, "site_moments_μB": {"Eu": 6.57, "Ni": -1.67, "O2": -0.05, "Cl1": -0.09}, "spin_polarisation_at_fermi_level_percent": 100, "whole_band_gap_of_the_insulating_spin_eV": 4.59, "list_of_orders": [{"order": "the ground state's order (spins opposed in none of the Ni–Ni pairs at 3.63 Å, all of the Eu–Ni pairs at 5.41 Å and all at 5.73 Å)", "energy_meV_per_magnetic_atom": -5.1}, {"order": "spins opposed in none of the Ni–Ni pairs at 3.63 Å, all of the Eu–Ni pairs at 5.41 Å and none at 5.73 Å", "energy_meV_per_magnetic_atom": -3.3}, {"order": "spins opposed in none of the Ni–Ni pairs at 3.63 Å, none of the Eu–Ni pairs at 5.41 Å and all at 5.73 Å", "energy_meV_per_magnetic_atom": -1.9}, {"order": "parallel spins", "energy_meV_per_magnetic_atom": 0}]}, "ground_state": {"method": "r²SCAN+U+rVV10", "program": "dft", "energy_above_hull_meV_per_atom": 183}, "notes_on_the_results": {"notes": ["By their coarse meshes of k-points, the list's energies can be several meV off.", "The lowest calculated mixture of competing phases rests on the fitted energy of Ni, with which that metal's compounds are usually off by 0.1 eV for each of its atoms, and seldom by over 0.3. Alloys and other metal-rich compounds of Ni are left out in r²SCAN+U+rVV10, and one of them might lower the mixture.", "The magnetic order is undecided, since the lowest states are too close to rank with confidence. One of them has opposed spins and no net moment, and the values are for another. Spins are parallel out to 3.64 Å, and opposed in all of the Eu–Ni pairs at 5.38 Å and in all at 5.72 Å.", "This is the lowest state found from 13 collinear starts. The list's distances and energies, per Eu or Ni atom, are from rougher runs with fewer k-points, on the structure relaxed from parallel spins. With the two compared states relaxed and with the full k-points, this state lies 5.2 meV per Eu or Ni atom below parallel spins. The list leaves out further states, from −1.1 up.", "The starting structure's symmetry leaves electrons in a partly filled degenerate level, so strains that split it were tried too, and led to this state. Parallel spins weren't found with the same distortion, so the small difference between the two may hold more than a coupling of the spins.", "The electrons with a U may settle in several states, and this is the lowest that a search found in this cell.", "It is a half-metal, with its gap in the minority spin. r²SCAN puts europium's filled 4f states too high, which often closes a gap, and then makes its magnetic order and spin polarisation unreliable. In that functional the crystal's electrons nearly fill whole bands, so the real one may well be a semiconductor."]}}